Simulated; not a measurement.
{"formula": "Y8ZnTe4Se3", "space_group": "R-3m", "property": "band gap", "method": {"name": "HSE06, without phonons or spin–orbit coupling, but for the values that name the coupling", "program": "dft", "known_error": "In our tests HSE06 closed several narrow gaps, of up to 0.3 eV, and an optical one of 0.75 eV. A zero can also be false where the real crystal has a lower symmetry."}, "notes": ["The calculation keeps the crystal's symmetry, so it could miss a gap that needs orbitals or charges to order, or atoms to pair."], "values": {"band_gap_eV": 0.0, "band_gap_with_spin_orbit_eV": 0.0}, "structure": {"cell": {"a": 8.362, "c": 21.057}, "sites": [["Y", "6c", 0, 0, 0.2602], ["Y", "18h", 0.1613, 0.8387, 0.0733], ["Zn", "3a", 0, 0, 0], ["Te", "3b", 0, 0, 0.5], ["Te", "9d", 0.5, 0, 0.5], ["Se", "9e", 0.5, 0, 0]], "relaxed_in": "r²SCAN+rVV10", "starting_structure": "a calculated one from the Alexandria database"}, "ground_state": {"method": "r²SCAN+rVV10", "program": "dft", "energy_above_hull_meV_per_atom": 14, "band_gap_eV": 0.0, "band_gap_with_spin_orbit_eV": 0.0, "magnetic_order": "none"}, "notes_on_the_results": {"notes": ["When HSE06 is made self-consistent with spin–orbit coupling, there is still no gap."]}, "run_times": {"this_property": ["HSE06 single point with band energies (16 atoms, 50 k-points, bands at 11 k-points): 1.8 min on 16 vCPUs (Intel Xeon).", "r²SCAN+SOC single point with band energies (16 atoms, 4×4×4 k-mesh, with a search for the band edges over many further k-points): 19 s on 16 vCPUs (AMD EPYC).", "HSE06+SOC single point with band energies (16 atoms, 50 k-points, bands at 4 k-points): 22 min on 16 vCPUs (Intel Xeon).", "r²SCAN single point (16 atoms, 3×3×3 k-mesh): 23 s on 4 vCPUs (Intel Xeon).", "r²SCAN single point (16 atoms, 6×6×6 k-mesh): 7 s on 16 vCPUs (AMD EPYC).", "r²SCAN single point with band energies (16 atoms, 5×5×5 k-mesh, bands at 65 k-points): 10 s on 16 vCPUs (AMD EPYC).", "Together these used 6.6 vCPU-hours."]}}